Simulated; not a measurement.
{"formula": "V4GaAl", "space_group": "Cmmm", "property": "plasma frequency and Fermi velocity", "method": {"name": "r²SCAN", "program": "The DFT code and BoltzTraP2 26.3.1", "known_error": "In our tests on 28 metals, its plasma frequencies missed the measured ones by 13% in the median and were mostly too high, most of all in the magnets Fe and FeSn, at 1.7 and 2.6 times the measured."}, "notes": ["BoltzTraP2 interpolated the bands from 221 irreducible k-points. The sums over the Fermi surface are at 300 K, without spin–orbit coupling. The plasma frequency is Drude's, unscreened. All electrons are taken to have one mean free path λ, which isn't calculated. Correlations that make electrons heavier are left out.", "These are the figures of the magnetic order that is given, and can change much with that order."], "caution": "The crystal's structure or ground state is in some doubt; see the notes after the results.", "structure": {"cell": {"a": 4.421, "b": 8.585, "c": 4.437}, "sites": [["V", "4i", 0, 0.3222, 0], ["V", "4j", 0, 0.1798, 0.5], ["Ga", "2a", 0, 0, 0], ["Al", "2c", 0.5, 0, 0.5]], "relaxed_in": "r²SCAN", "starting_structure": "a calculated one from the Alexandria database"}, "values": {"plasma_frequency_eV": 2.62, "rms_fermi_velocity_1e5_m_per_s": 2.1, "resistivity_times_mean_free_path_1e-16_ohm_m2": 16.0, "lowest_plasma_frequency_eV": 1.22, "highest_plasma_frequency_eV": 3.57, "resistivity_times_mean_free_path_along_best_axis_1e-16_ohm_m2": 8.69, "resistivity_times_mean_free_path_along_worst_axis_1e-16_ohm_m2": 62.2}, "ground_state": {"method": "r²SCAN", "program": "dft", "energy_above_hull_meV_per_atom": 53, "magnetic_order": "antiferromagnetic"}, "notes_on_the_results": {"notes": ["The plasma frequency is 3.57 eV along a, 2.51 along c and 1.22 along b, with a root mean square of 2.62. On their own k-mesh, these sums have 0.83 states per eV and atom at the Fermi level.", "The resistivity times λ is 8.69 × 10⁻¹⁶ Ω m² along a, 17.6 along c and 62.2 along b, with a harmonic mean of 16.0.", "The remaining notes are on the crystal's structure and ground state.", "DFT often gives a metal weak moments that the real one lacks, so this one's may not be real.", "In its magnetic order, a distortion shifts atoms by up to 0.01 Å, which is averaged out in the structure that is given."]}, "run_times": {"this_property": ["r²SCAN single point with band energies, 3 runs (12 atoms, 576 k-points, spin-polarised): from 40 s (bands at 92 k-points) to 57 s (bands at 320 k-points) on 16 vCPUs (AMD EPYC), summing to 2.5 min.", "BoltzTraP2, band interpolation and Boltzmann transport, 2 runs (12 atoms, 18 bands): 5 s (92 irreducible k-points) and 6 s (221 irreducible k-points) on 4 vCPUs (AMD EPYC).", "Together these used 40 vCPU-minutes."]}}